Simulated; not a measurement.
{"material": "amorphous Si₅₃Ba₃₆Al₁₁ oxide", "family": "silicate glasses and oxynitrides", "design": {"base": "Si", "second": "Al", "second_percent": 11, "third": "Ba", "third_percent": 36, "fourth": null, "fourth_percent": 0, "nitrogen": 0}, "nominal_atomic_percent": {"Al": 4.26, "Ba": 13.93, "O": 61.32, "Si": 20.5}, "method": "One cell of this glass, which learned potentials quenched from the melt and DFT then relaxed. One cell's values scatter about the glass's. Springs kept the hot anions from pairing. So fast a quench leaves more disorder than a real glass has, and the composition may really crystallise or unmix. VASP then calculated the cells in r²SCAN+rVV10 at one k-point, without spin. A cell counts as relaxed if no force is over 0.15 eV/Å. A learned potential proposes how the ions follow a strain or a field, and directions in which it slides are pinned. That can leave one cell's modulus a fifth too high. The moduli are Voigt's averages, an upper bound. Neighbours are counted within 1.32 times the cation's usual distance to its three nearest anions, and their means are over the cations. The mean bond length averages each kind of bond's median. The formation energy is from the elements' crystals and molecules, whose runs had their own cutoff and k-meshes, with no correction. The electrons' responses are plain r²SCAN's. The spectrum is of independent electrons on a finer mesh, with the empty bands raised by HSE06's shift. Tauc's line is fitted where α is 30,000 to 200,000 per cm, and no gap is given where it ends well below the cells' lowest transitions. The index is at 633 nm, from ε∞ in a finite field, with that spectrum's dispersion.", "check_against_measurements": {"summary": "Against measurements on dense films and bulk glasses of oxides and oxynitrides, this method's mean error, and its root-mean-square error in a change, were: density 1% low and 5% (45 cases); Young's modulus 18% low and 21% (29 cases); index 1% high and 3% (34 cases); dielectric constant κ 3% low and 37% (76 cases); Tauc gap 13% low and 23% (31 cases, and 1 with no value). Over amorphous materials of all sorts, they were 1% high and 2% for 50 bond lengths, and 1% high and 13% for 53 coordination numbers. No formation energy or thermal conductivity was compared.", "properties": {"density": {"bar": "met", "least_change_taken_as_resolved": "12%"}, "Young's modulus": {"bar": "missed, with an error in a change of 21% (23% among films), against a bar of 11% and 64% for predicting no change", "least_change_taken_as_resolved": "26%"}, "refractive index": {"bar": "missed, with an error in a change of 4.1% among films, against a bar of 3.5% and 19% for predicting no change", "least_change_taken_as_resolved": "7%"}, "dielectric constant κ": {"bar": "missed, with an error in a change of 37% (45% among films), against a bar of 15% and 90% for predicting no change", "least_change_taken_as_resolved": "57%"}, "Tauc gap": {"bar": "missed, with an error in a change of 23%, against a bar of 9% and 39% for predicting no change", "least_change_taken_as_resolved": "26%"}, "mean bond length": {"bar": "missed, with an error in a change of 2.7% among films, against a bar of 2% and 22% for predicting no change", "least_change_taken_as_resolved": "4%"}, "mean coordination number": {"bar": "missed, with an error in a change of 13% (15% among films), against a bar of 10% and 69% for predicting no change", "least_change_taken_as_resolved": "17%"}}}, "atoms_in_the_cell": {"Al": 4, "Ba": 14, "O": 60, "Si": 20}, "density_g_per_cm3": 3.851, "youngs_modulus_gpa": 65.378, "mean_coordination": 5.368, "mean_bond_length_angstrom": 2.297, "formation_energy_ev_per_atom": -3.176, "static_dielectric_constant": 9.638, "refractive_index": 1.65, "tauc_gap_ev": 5.716, "bulk_modulus_gpa": 46.756, "shear_modulus_gpa": 25.801, "electronic_dielectric_constant": 2.675, "hse06_gap_between_levels_at_gamma_ev": 5.019, "failures": [], "structure_from_the_learned_potential": {"cubic_cell_side_angstrom": 11.575, "positions_angstrom": {"Al": [[11.179, 7.465, 8.397], [5.016, 0.872, 1.248], [6.525, 4.933, 10.732], [7.324, 7.083, 5.192]], "Ba": [[8.027, 5.548, 7.944], [11.057, 2.61, 3.324], [2.297, 5.791, 1.241], [10.909, 4.296, 10.413], [7.871, 10.896, 2.868], [2.156, 8.574, 5.698], [3.295, 2.808, 10.042], [0.502, 10.831, 8.818], [8.034, 9.209, 10.661], [0.566, 10.139, 2.34], [6.782, 2.948, 4.862], [9.012, 6.347, 1.637], [4.265, 0.283, 6.076], [4.462, 5.574, 5.438]], "O": [[7.059, 9.882, 7.25], [10.829, 8.463, 9.853], [4.445, 4.959, 2.907], [8.857, 7.325, 6.001], [1.525, 3.326, 0.46], [9.856, 2.45, 8.31], [8.223, 5.253, 10.913], [10.828, 5.509, 3.32], [5.677, 4.192, 7.025], [0.838, 2.226, 8.854], [0.41, 6.151, 5.647], [10.418, 5.95, 8.495], [11.435, 0.04, 4.308], [7.1, 0.132, 5.303], [1.851, 1.579, 5.147], [3.823, 8.006, 10.821], [2.903, 10.126, 3.678], [7.088, 8.876, 1.356], [1.305, 8.414, 0.009], [2.251, 2.826, 2.871], [9.083, 9.906, 5.492], [6.179, 1.76, 2.242], [1.942, 4.164, 4.98], [11.334, 1.13, 6.665], [7.4, 2.454, 7.539], [5.973, 6.5, 10.071], [0.807, 1.031, 1.613], [7.055, 8.148, 3.826], [7.091, 4.17, 2.248], [8.665, 2.172, 2.854], [7.05, 5.436, 4.901], [10.295, 8.777, 0.802], [3.846, 6.723, 8.486], [8.022, 1.02, 9.659], [4.196, 2.684, 4.818], [1.579, 10.9, 6.416], [4.812, 1.85, 8.07], [2.1, 5.296, 9.979], [8.835, 0.187, 7.359], [5.849, 0.801, 11.268], [6.3, 6.507, 1.848], [2.193, 5.163, 7.321], [1.368, 7.431, 8.348], [1.413, 7.181, 3.408], [5.552, 8.699, 8.879], [11.554, 3.718, 6.706], [4.477, 9.367, 6.509], [6.133, 3.682, 9.541], [5.294, 4.574, 0.397], [3.428, 1.512, 0.896], [7.874, 2.448, 0.289], [4.69, 8.421, 2.658], [3.096, 9.798, 1.063], [10.856, 8.664, 7.091], [2.487, 10.28, 10.063], [10.805, 8.115, 4.441], [8.226, 11.375, 0.346], [11.253, 6.411, 0.134], [6.255, 7.439, 6.594], [5.042, 11.022, 2.285]], "Si": [[5.667, 4.997, 1.917], [9.915, 8.505, 5.782], [1.984, 2.089, 1.394], [5.886, 3.024, 8.084], [2.712, 9.19, 11.171], [4.783, 7.451, 9.609], [3.925, 9.87, 2.484], [6.25, 8.025, 2.407], [1.079, 4.794, 6.211], [0.754, 0.407, 5.561], [7.98, 10.838, 6.301], [0.056, 6.658, 4.077], [7.493, 2.629, 1.861], [2.681, 2.791, 4.423], [11.389, 2.397, 7.663], [8.514, 1.513, 8.225], [7.456, 0.993, 11.191], [11.283, 7.983, 11.379], [2.31, 6.153, 8.668], [5.776, 8.846, 7.247]]}}, "structure_relaxed_by_dft": {"cubic_cell_side_angstrom": 11.528, "positions_angstrom": {"Al": [[11.126, 7.426, 8.364], [4.986, 0.865, 1.24], [6.488, 4.895, 10.692], [7.33, 7.039, 5.169]], "Ba": [[8.023, 5.469, 7.906], [11.01, 2.604, 3.431], [2.287, 5.765, 1.207], [10.882, 4.238, 10.399], [7.891, 10.837, 2.835], [2.151, 8.543, 5.712], [3.297, 2.798, 10.019], [0.471, 10.78, 8.795], [7.965, 9.144, 10.593], [0.547, 10.064, 2.351], [6.756, 2.927, 4.812], [8.97, 6.308, 1.635], [4.258, 0.255, 5.993], [4.436, 5.616, 5.434]], "O": [[7.054, 9.844, 7.237], [10.717, 8.41, 9.809], [4.423, 4.915, 2.925], [8.869, 7.261, 5.97], [1.493, 3.3, 0.437], [9.805, 2.476, 8.261], [8.189, 5.219, 10.868], [10.807, 5.474, 3.307], [5.627, 4.201, 6.985], [0.847, 2.3, 8.805], [0.451, 6.166, 5.612], [10.424, 5.879, 8.438], [11.382, 11.507, 4.332], [7.065, 0.121, 5.258], [1.826, 1.583, 5.104], [3.78, 7.984, 10.78], [2.894, 10.125, 3.717], [7.016, 8.853, 1.331], [1.252, 8.431, 11.513], [2.218, 2.862, 2.853], [9.049, 9.853, 5.456], [6.163, 1.757, 2.211], [1.976, 4.172, 4.978], [11.298, 1.126, 6.653], [7.353, 2.453, 7.476], [5.925, 6.465, 10.068], [0.764, 1.032, 1.663], [7.066, 8.102, 3.803], [7.078, 4.16, 2.222], [8.655, 2.159, 2.821], [7.023, 5.404, 4.856], [10.203, 8.722, 0.821], [3.834, 6.707, 8.433], [7.978, 1.009, 9.587], [4.197, 2.646, 4.78], [1.614, 10.872, 6.436], [4.761, 1.838, 8.009], [2.13, 5.301, 9.992], [8.822, 0.203, 7.296], [5.814, 0.796, 11.209], [6.245, 6.48, 1.83], [2.149, 5.129, 7.339], [1.362, 7.424, 8.355], [1.43, 7.185, 3.353], [5.543, 8.664, 8.857], [11.473, 3.705, 6.599], [4.479, 9.284, 6.466], [6.098, 3.66, 9.49], [5.258, 4.52, 0.402], [3.388, 1.488, 0.916], [7.848, 2.443, 0.255], [4.664, 8.388, 2.716], [3.058, 9.73, 1.104], [10.84, 8.633, 7.054], [2.493, 10.295, 10.041], [10.774, 8.095, 4.39], [8.209, 11.323, 0.315], [11.21, 6.379, 0.138], [6.29, 7.391, 6.592], [5.026, 10.974, 2.281]], "Si": [[5.635, 4.963, 1.918], [9.897, 8.468, 5.743], [1.943, 2.082, 1.401], [5.832, 3.014, 8.025], [2.683, 9.18, 11.137], [4.753, 7.424, 9.582], [3.902, 9.835, 2.513], [6.215, 7.993, 2.405], [1.073, 4.79, 6.185], [0.768, 0.393, 5.557], [7.956, 10.794, 6.262], [0.084, 6.647, 4.035], [7.481, 2.619, 1.83], [2.682, 2.793, 4.394], [11.34, 2.419, 7.615], [8.475, 1.521, 8.165], [7.422, 0.984, 11.12], [11.2, 7.952, 11.334], [2.3, 6.138, 8.66], [5.781, 8.796, 7.226]]}}, "run_times": ["melt and quench on the learned potential PET-MAD-S 1.6 (with VASP's single points, to correct its pressure), 6 runs (98 to 103 atoms): 4,966 to 8,586 s each on 4 vCPUs (AMD EPYC, Intel Xeon).", "r²SCAN+rVV10 relaxation in VASP, 6 runs (98 to 103 atoms): 242 to 1,346 s each on 16 vCPUs (AMD EPYC, Intel Xeon).", "r²SCAN response to a field in VASP, 4 runs (98 to 101 atoms): 703 to 1,989 s each on 16 vCPUs (AMD EPYC, Intel Xeon).", "r²SCAN+rVV10 force constants in VASP, 4 runs (98 to 101 atoms): 478 to 738 s each on 16 vCPUs (AMD EPYC, Intel Xeon).", "r²SCAN+rVV10 elastic constants in VASP, 6 runs (98 to 103 atoms): 1,069 to 1,656 s each on 16 vCPUs (AMD EPYC, Intel Xeon).", "HSE06 levels in VASP, 4 runs (98 to 101 atoms): 157 to 267 s each on 16 vCPUs (AMD EPYC, Intel Xeon).", "r²SCAN optical spectrum in VASP, 4 runs (98 to 101 atoms): 725 to 1,284 s each on 16 vCPUs (AMD EPYC)."]}